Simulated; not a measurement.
{"formula": "CoRuAs4", "space_group": "P2/m", "property": "band gap and magnetic moments under pressure", "method": {"name": "r²SCAN, from cells of slightly less and more volume with the shape and atoms relaxed, at 0 K", "program": "dft", "known_error": "In our tests of r²SCAN on nine mostly stiff crystals without moments, the gap's dE/d ln V was on average 1.0 eV from the measured one and its dE/dP 7 meV per GPa, though a soft crystal's error per GPa can be many times that, and those tests say nothing of a magnet's slopes."}, "notes": ["The remaining notes are on the crystal's structure and ground state.", "r²SCAN puts the magnetic metals Cr, Fe and Co too low in energy beside many of their compounds, so one that has been made can seem unstable, most of all where that element is among its competing phases.", "r²SCAN can choose the wrong magnetic order, or give one to a crystal that really has none."], "caution": "The crystal's structure or ground state is in some doubt; see the notes after the results.", "values": {"gap_slope_with_pressure_meV_per_GPa": null, "gap_slope_with_log_volume_eV": null, "least_direct_gap_slope_with_log_volume_eV": null, "log_moment_slope_with_log_volume": 9.41, "hydrostatic_bulk_modulus_GPa": 146}, "structure": {"cell": {"a": 5.271, "b": 3.033, "c": 6.041, "beta": 90.08}, "sites": [["Co", "1a", 0, 0, 0], ["Ru", "1h", 0.5, 0.5, 0.5], ["As", "2m", 0.1692, 0, 0.641], ["As", "2n", 0.3132, 0.5, 0.1271]], "relaxed_in": "r²SCAN", "starting_structure": "a calculated one, made by putting other elements into a structure from the Materials Project or the Crystallography Open Database and relaxing it with the learned potential PET-OMat"}, "ground_state": {"method": "r²SCAN", "program": "dft", "energy_above_hull_meV_per_atom": 21, "band_gap_eV": 0.08, "magnetic_order": "antiferromagnetic"}, "notes_on_the_results": {"notes": ["With 1% less and more volume (steps of 0.01 in ln V), and the shape and atoms relaxed, in the same magnetic order, the pressure changes by +1.49 and −1.43 GPa, which is a bulk modulus of 146 GPa. Each 1% of volume changes a by 0.22%, b by 0.49% and c by 0.29%, and the angles too.", "The r²SCAN gap falls under 0.05 eV, which counts as none, when squeezed, so no slope is given. From the squeezed cell to the stretched one, the conduction bands begin 0.049, 0.081 and 0.112 eV above the top of the valence bands.", "The integral of the spin density's size, which is 0.06 μB per atom, changes by −9.55% when squeezed and by +9.28% when stretched, so d ln m/d ln V is 9.41.", "The remaining notes are on the crystal's structure and ground state.", "In r²SCAN, a gap as narrow as this crystal's is often half the real one, or less."]}, "run_times": {"this_property": ["r²SCAN relaxation in a fixed cell, 7 runs (12 atoms, 200 k-points, spin-polarised): from 13 s (1 step) to 81 s (3 steps) on 16 vCPUs, summing to 4.7 min.", "r²SCAN single point with band energies, 3 runs (12 atoms, 200 k-points, spin-polarised): from 30 s to 43 s (both of those: bands at 202 k-points) on 16 vCPUs (AMD EPYC), summing to 1.7 min.", "Together these used 1.7 vCPU-hours."]}}